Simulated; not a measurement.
{"material": "amorphous La₀.₇Zr₀.₃O₁.₆₅ on 4H-SiC", "family": "amorphous insulators on GaN and silicon carbide", "design": {"channel": "4H-SiC", "host": "La", "guest": "Zr", "share": 0.3, "nitrogen": 0}, "what": "one periodic stack of amorphous La₀.₇Zr₀.₃O₁.₆₅ and 4H-SiC(0001), with two interfaces", "formula": "La24Zr10C120H24O68Si120", "method": "Quenched from the melt with the learned potential PET-MAD, and partly relaxed in r²SCAN with the channel's inner planes held. The barriers use this stack's line-up, HSE06 edges for the channel, and dielectric-dependent PBE0 edges for the vibrating glass. The channel is two mirrored halves, whose backs are capped with hydrogen and face each other across a gap.", "check_against_measurements": {"summary": "Barriers for holes were compared with 18 photoemission values from three groups, mostly of simple oxides on GaN. A change of insulator within one group's values was 0.63 eV off, against 1.03 eV for predicting no change, but among the metal oxides alone it was hardly better than predicting no change. Barriers for electrons failed the same check (1.6 eV off, no better than no change), and oxynitrides, the interface's own dipole and the other properties are unchecked.", "properties": {"barrier for holes": {"bar": "missed, with an error in a change of 0.63 eV, where 0.5 was allowed and predicting no change gives 1.03", "least_change_taken_as_resolved": "0.65 eV"}}, "failed": {"barrier for electrons": "an error in a change of 1.63 eV, against a bar of 0.50 and 1.60 for predicting no change"}}, "known_limit": "Against 12 measured cases on GaN and SiC, ten of this method's conduction edges were within about 0.8 eV, as often high as low. MgO's was about 3 eV too low, and that of an oxide of Al and Ti 1.5 eV too high. So a change in the barrier for electrons between insulators was no better than predicting none.", "caveats": ["By our own rule, a cell is partly crystallised if its cations' strongest Bragg peak is over half a perfect crystal's. Glassy ones have 0.15 to 0.4 of it, and some lie between.", "The hybrid's gaps of these glasses can miss those of real films by about 2 eV either way. Silica's is 9.9 eV against a measured 8.9 (Afanas'ev and Stesmans, 2000), and MgO's barriers on GaN are 2.3 eV for holes and 0.1 for electrons, against a measured 1.2 and 2.8 (Supardan and colleagues, 2019)."], "caution": "Some of these results are doubtful; see the notes after them.", "quench_ps": 13.8, "partly_crystallised": false, "strongest_bragg_peak_of_the_cations": 0.319, "barriers_ev": {"electrons": 0.156, "holes": 2.172}, "r2scan_gap_at_one_k_point_ev": 1.793, "largest_force_left_ev_angstrom": 0.258, "structure_from_learned_potential": {"lattice_angstrom": [[9.228, 5.328, 0.0], [-9.228, 5.328, 0.0], [0.0, 0.0, 45.884]], "sites_fractional": [["Si", 0.0024, 0.4994, 0.5974], ["Si", 0.1649, 0.8344, 0.5979], ["Si", 0.9982, 0.9981, 0.5911], ["Si", 0.1623, 0.3258, 0.5965], ["Si", 0.3319, 0.665, 0.5979], ["Si", 0.3332, 0.1644, 0.5976], ["Si", 0.4979, 0.4976, 0.5994], ["Si", 0.6676, 0.8318, 0.5984], ["Si", 0.4996, 0.9989, 0.5984], ["Si", 0.6711, 0.3335, 0.6007], ["Si", 0.8316, 0.6637, 0.6004], ["Si", 0.8367, 0.1687, 0.5971], ["C", 0.167, 0.6682, 0.5838], ["C", 0.3334, 0.9988, 0.5837], ["C", 0.1681, 0.1639, 0.582], ["C", 0.3316, 0.4967, 0.5843], ["C", 0.5006, 0.8323, 0.5843], ["C", 0.5023, 0.3325, 0.5854], ["C", 0.666, 0.6641, 0.5849], ["C", 0.8313, 0.9992, 0.5827], ["C", 0.6669, 0.1668, 0.5847], ["C", 0.8337, 0.4994, 0.5849], ["C", 0.9961, 0.8284, 0.5835], ["C", 0.0009, 0.3334, 0.5827], ["Si", 0.1669, 0.6671, 0.5427], ["Si", 0.3337, 0.9998, 0.5427], ["Si", 0.1673, 0.1665, 0.5414], ["Si", 0.3333, 0.4998, 0.5429], ["Si", 0.5, 0.8331, 0.543], ["Si", 0.5011, 0.3335, 0.5434], ["Si", 0.6662, 0.6657, 0.5433], ["Si", 0.8325, 0.9997, 0.5418], ["Si", 0.6664, 0.1673, 0.5432], ["Si", 0.8326, 0.4997, 0.5433], ["Si", 0.9989, 0.8317, 0.5421], ["Si", 0.0001, 0.3337, 0.5422], ["C", 0.1667, 0.5, 0.5288], ["C", 0.3333, 0.8333, 0.5288], ["C", 0.1667, 1.0, 0.5288], ["C", 0.3333, 0.3333, 0.5288], ["C", 0.5, 0.6667, 0.5288], ["C", 0.5, 0.1667, 0.5288], ["C", 0.6667, 0.5, 0.5288], ["C", 0.8333, 0.8333, 0.5288], ["C", 0.6667, 1.0, 0.5288], ["C", 0.8333, 0.3333, 0.5288], ["C", 0.0, 0.6667, 0.5288], ["C", 0.0, 0.1667, 0.5288], ["Si", 0.1667, 0.5, 0.4875], ["Si", 0.3333, 0.8333, 0.4875], ["Si", 0.1667, 1.0, 0.4875], ["Si", 0.3333, 0.3333, 0.4875], ["Si", 0.5, 0.6667, 0.4875], ["Si", 0.5, 0.1667, 0.4875], ["Si", 0.6667, 0.5, 0.4875], ["Si", 0.8333, 0.8333, 0.4875], ["Si", 0.6667, 1.0, 0.4875], ["Si", 0.8333, 0.3333, 0.4875], ["Si", 0.0, 0.6667, 0.4875], ["Si", 0.0, 0.1667, 0.4875], ["C", 0.1667, 0.6667, 0.4738], ["C", 0.3333, 0.0, 0.4738], ["C", 0.1667, 0.1667, 0.4738], ["C", 0.3333, 0.5, 0.4738], ["C", 0.5, 0.8333, 0.4738], ["C", 0.5, 0.3333, 0.4738], ["C", 0.6667, 0.6667, 0.4738], ["C", 0.8333, 0.0, 0.4738], ["C", 0.6667, 0.1667, 0.4738], ["C", 0.8333, 0.5, 0.4738], ["C", 0.0, 0.8333, 0.4738], ["C", 0.0, 0.3333, 0.4738], ["Si", 0.1667, 0.6667, 0.4326], ["Si", 0.3333, 0.0, 0.4326], ["Si", 0.1667, 0.1667, 0.4326], ["Si", 0.3333, 0.5, 0.4326], ["Si", 0.5, 0.8333, 0.4326], ["Si", 0.5, 0.3333, 0.4326], ["Si", 0.6667, 0.6667, 0.4326], ["Si", 0.8333, 0.0, 0.4326], ["Si", 0.6667, 0.1667, 0.4326], ["Si", 0.8333, 0.5, 0.4326], ["Si", 0.0, 0.8333, 0.4326], ["Si", 0.0, 0.3333, 0.4326], ["C", 1.0, 0.5, 0.419], ["C", 0.1667, 0.8333, 0.419], ["C", 0.0, 0.0, 0.419], ["C", 0.1667, 0.3333, 0.419], ["C", 0.3333, 0.6667, 0.419], ["C", 0.3333, 0.1667, 0.419], ["C", 0.5, 0.5, 0.419], ["C", 0.6667, 0.8333, 0.419], ["C", 0.5, 1.0, 0.419], ["C", 0.6667, 0.3333, 0.419], ["C", 0.8333, 0.6667, 0.419], ["C", 0.8333, 0.1667, 0.419], ["Si", 1.0, 0.5, 0.3778], ["Si", 0.1667, 0.8333, 0.3778], ["Si", 0.0, 0.0, 0.3778], ["Si", 0.1667, 0.3333, 0.3778], ["Si", 0.3333, 0.6667, 0.3778], ["Si", 0.3333, 0.1667, 0.3778], ["Si", 0.5, 0.5, 0.3778], ["Si", 0.6667, 0.8333, 0.3778], ["Si", 0.5, 1.0, 0.3778], ["Si", 0.6667, 0.3333, 0.3778], ["Si", 0.8333, 0.6667, 0.3778], ["Si", 0.8333, 0.1667, 0.3778], ["C", 0.1667, 0.6667, 0.364], ["C", 0.3333, 0.0, 0.364], ["C", 0.1667, 0.1667, 0.364], ["C", 0.3333, 0.5, 0.364], ["C", 0.5, 0.8333, 0.364], ["C", 0.5, 0.3333, 0.364], ["C", 0.6667, 0.6667, 0.364], ["C", 0.8333, 0.0, 0.364], ["C", 0.6667, 0.1667, 0.364], ["C", 0.8333, 0.5, 0.364], ["C", 0.0, 0.8333, 0.364], ["C", 0.0, 0.3333, 0.364], ["H", 0.1667, 0.6667, 0.3407], ["H", 0.3333, 0.0, 0.3407], ["H", 0.1667, 0.1667, 0.3407], ["H", 0.3333, 0.5, 0.3407], ["H", 0.5, 0.8333, 0.3407], ["H", 0.5, 0.3333, 0.3407], ["H", 0.6667, 0.6667, 0.3407], ["H", 0.8333, 0.0, 0.3407], ["H", 0.6667, 0.1667, 0.3407], ["H", 0.8333, 0.5, 0.3407], ["H", 0.0, 0.8333, 0.3407], ["H", 0.0, 0.3333, 0.3407], ["Si", 0.0043, 0.5066, 0.9995], ["Si", 0.1692, 0.841, 0.9993], ["Si", 0.9991, 0.0056, 0.9995], ["Si", 0.1699, 0.3388, 0.9995], ["Si", 0.3336, 0.6726, 0.9989], ["Si", 0.3303, 0.1706, 0.9994], ["Si", 0.5023, 0.5071, 0.9998], ["Si", 0.6682, 0.8387, 0.0008], ["Si", 0.5046, 0.0085, 0.9988], ["Si", 0.669, 0.3383, 0.0007], ["Si", 0.8378, 0.6685, 0.0002], ["Si", 0.838, 0.1768, 0.0012], ["C", 0.1689, 0.673, 0.0132], ["C", 0.3365, 0.0066, 0.013], ["C", 0.1661, 0.1709, 0.0136], ["C", 0.3356, 0.5061, 0.0131], ["C", 0.5005, 0.8384, 0.0127], ["C", 0.4998, 0.3379, 0.0128], ["C", 0.6703, 0.671, 0.0134], ["C", 0.8337, 0.0053, 0.0139], ["C", 0.6685, 0.1721, 0.0142], ["C", 0.8365, 0.5033, 0.014], ["C", 0.0008, 0.8383, 0.013], ["C", 0.0062, 0.3417, 0.0137], ["Si", 0.1671, 0.6677, 0.0545], ["Si", 0.334, 0.0012, 0.0544], ["Si", 0.1665, 0.1673, 0.0548], ["Si", 0.3335, 0.501, 0.0546], ["Si", 0.4997, 0.8343, 0.0545], ["Si", 0.4996, 0.3339, 0.0546], ["Si", 0.6674, 0.6672, 0.0548], ["Si", 0.8334, 0.0008, 0.055], ["Si", 0.6665, 0.1672, 0.055], ["Si", 0.8342, 0.5005, 0.055], ["Si", 0.0002, 0.8342, 0.0545], ["Si", 0.0015, 0.3351, 0.0548], ["C", 0.1667, 0.5, 0.0685], ["C", 0.3333, 0.8333, 0.0685], ["C", 0.1667, 1.0, 0.0685], ["C", 0.3333, 0.3333, 0.0685], ["C", 0.5, 0.6667, 0.0685], ["C", 0.5, 0.1667, 0.0685], ["C", 0.6667, 0.5, 0.0685], ["C", 0.8333, 0.8333, 0.0685], ["C", 0.6667, 1.0, 0.0685], ["C", 0.8333, 0.3333, 0.0685], ["C", 0.0, 0.6667, 0.0685], ["C", 0.0, 0.1667, 0.0685], ["Si", 0.1667, 0.5, 0.1097], ["Si", 0.3333, 0.8333, 0.1097], ["Si", 0.1667, 1.0, 0.1097], ["Si", 0.3333, 0.3333, 0.1097], ["Si", 0.5, 0.6667, 0.1097], ["Si", 0.5, 0.1667, 0.1097], ["Si", 0.6667, 0.5, 0.1097], ["Si", 0.8333, 0.8333, 0.1097], ["Si", 0.6667, 1.0, 0.1097], ["Si", 0.8333, 0.3333, 0.1097], ["Si", 0.0, 0.6667, 0.1097], ["Si", 0.0, 0.1667, 0.1097], ["C", 0.1667, 0.6667, 0.1235], ["C", 0.3333, 0.0, 0.1235], ["C", 0.1667, 0.1667, 0.1235], ["C", 0.3333, 0.5, 0.1235], ["C", 0.5, 0.8333, 0.1235], ["C", 0.5, 0.3333, 0.1235], ["C", 0.6667, 0.6667, 0.1235], ["C", 0.8333, 0.0, 0.1235], ["C", 0.6667, 0.1667, 0.1235], ["C", 0.8333, 0.5, 0.1235], ["C", 0.0, 0.8333, 0.1235], ["C", 0.0, 0.3333, 0.1235], ["Si", 0.1667, 0.6667, 0.1646], ["Si", 0.3333, 0.0, 0.1646], ["Si", 0.1667, 0.1667, 0.1646], ["Si", 0.3333, 0.5, 0.1646], ["Si", 0.5, 0.8333, 0.1646], ["Si", 0.5, 0.3333, 0.1646], ["Si", 0.6667, 0.6667, 0.1646], ["Si", 0.8333, 0.0, 0.1646], ["Si", 0.6667, 0.1667, 0.1646], ["Si", 0.8333, 0.5, 0.1646], ["Si", 0.0, 0.8333, 0.1646], ["Si", 0.0, 0.3333, 0.1646], ["C", 1.0, 0.5, 0.1782], ["C", 0.1667, 0.8333, 0.1782], ["C", 0.0, 0.0, 0.1782], ["C", 0.1667, 0.3333, 0.1782], ["C", 0.3333, 0.6667, 0.1782], ["C", 0.3333, 0.1667, 0.1782], ["C", 0.5, 0.5, 0.1782], ["C", 0.6667, 0.8333, 0.1782], ["C", 0.5, 1.0, 0.1782], ["C", 0.6667, 0.3333, 0.1782], ["C", 0.8333, 0.6667, 0.1782], ["C", 0.8333, 0.1667, 0.1782], ["Si", 1.0, 0.5, 0.2195], ["Si", 0.1667, 0.8333, 0.2195], ["Si", 0.0, 0.0, 0.2195], ["Si", 0.1667, 0.3333, 0.2195], ["Si", 0.3333, 0.6667, 0.2195], ["Si", 0.3333, 0.1667, 0.2195], ["Si", 0.5, 0.5, 0.2195], ["Si", 0.6667, 0.8333, 0.2195], ["Si", 0.5, 1.0, 0.2195], ["Si", 0.6667, 0.3333, 0.2195], ["Si", 0.8333, 0.6667, 0.2195], ["Si", 0.8333, 0.1667, 0.2195], ["C", 0.1667, 0.6667, 0.2332], ["C", 0.3333, 0.0, 0.2332], ["C", 0.1667, 0.1667, 0.2332], ["C", 0.3333, 0.5, 0.2332], ["C", 0.5, 0.8333, 0.2332], ["C", 0.5, 0.3333, 0.2332], ["C", 0.6667, 0.6667, 0.2332], ["C", 0.8333, 0.0, 0.2332], ["C", 0.6667, 0.1667, 0.2332], ["C", 0.8333, 0.5, 0.2332], ["C", 0.0, 0.8333, 0.2332], ["C", 0.0, 0.3333, 0.2332], ["H", 0.1667, 0.6667, 0.2566], ["H", 0.3333, 0.0, 0.2566], ["H", 0.1667, 0.1667, 0.2566], ["H", 0.3333, 0.5, 0.2566], ["H", 0.5, 0.8333, 0.2566], ["H", 0.5, 0.3333, 0.2566], ["H", 0.6667, 0.6667, 0.2566], ["H", 0.8333, 0.0, 0.2566], ["H", 0.6667, 0.1667, 0.2566], ["H", 0.8333, 0.5, 0.2566], ["H", 0.0, 0.8333, 0.2566], ["H", 0.0, 0.3333, 0.2566], ["La", 0.3035, 0.7311, 0.8072], ["O", 0.8334, 0.6654, 0.636], ["O", 0.9778, 0.601, 0.9022], ["Zr", 0.6203, 0.5407, 0.8759], ["O", 0.1117, 0.234, 0.7689], ["O", 0.6314, 0.6719, 0.7373], ["Zr", 0.6229, 0.0537, 0.7953], ["La", 0.2662, 0.4593, 0.6655], ["O", 0.5283, 0.6343, 0.9072], ["La", 0.4687, 0.2648, 0.6724], ["O", 0.7533, 0.2793, 0.9126], ["O", 0.6778, 0.4316, 0.7655], ["O", 0.3267, 0.6664, 0.9627], ["O", 0.6726, 0.344, 0.9649], ["O", 0.2544, 0.0053, 0.6884], ["O", 0.8322, 0.7604, 0.7932], ["O", 0.7439, 0.4776, 0.6964], ["O", 0.99, 0.1673, 0.908], ["O", 0.8693, 0.9725, 0.6909], ["O", 0.1938, 0.4401, 0.7177], ["La", 0.3125, 0.0332, 0.8595], ["O", 0.9823, 0.5125, 0.7553], ["O", 0.6835, 0.3385, 0.6372], ["O", 0.0027, 0.514, 0.9635], ["O", 0.3327, 0.1465, 0.8128], ["La", 0.1068, 0.0396, 0.7936], ["Zr", 0.8801, 0.4535, 0.6682], ["La", 0.8322, 0.6541, 0.7489], ["O", 0.5958, 0.8525, 0.7902], ["La", 0.4915, 0.1798, 0.9317], ["O", 0.8607, 0.2857, 0.6928], ["Zr", 0.3384, 0.513, 0.9353], ["O", 0.5173, 0.022, 0.9631], ["O", 0.4299, 0.2324, 0.7297], ["La", 0.9881, 0.3411, 0.7915], ["O", 0.4476, 0.3851, 0.8577], ["La", 0.2449, 0.4199, 0.8638], ["O", 0.297, 0.3393, 0.9109], ["La", 0.8337, 0.2774, 0.8647], ["O", 0.5079, 0.5135, 0.7955], ["O", 0.5376, 0.0678, 0.703], ["La", 0.991, 0.6713, 0.8516], ["O", 0.3251, 0.6619, 0.6333], ["La", 0.2099, 0.7612, 0.9242], ["O", 0.4587, 0.4624, 0.6922], ["La", 0.9325, 0.9906, 0.8711], ["La", 0.6879, 0.2708, 0.7318], ["O", 0.9984, 0.018, 0.964], ["O", 0.8476, 0.1939, 0.9663], ["O", 0.303, 0.8097, 0.7218], ["O", 0.4372, 0.9786, 0.9018], ["La", 0.3071, 0.8274, 0.6668], ["La", 0.5641, 0.3428, 0.8109], ["O", 0.2593, 0.5801, 0.9023], ["La", 0.6942, 0.0319, 0.6665], ["O", 0.4811, 0.9657, 0.8298], ["O", 0.1707, 0.2145, 0.6872], ["La", 0.5368, 0.8358, 0.734], ["Zr", 0.1559, 0.5947, 0.7299], ["O", 0.8339, 0.6539, 0.9638], ["O", 0.3187, 0.1721, 0.9634], ["O", 0.746, 0.2464, 0.8164], ["O", 0.2351, 0.791, 0.8609], ["O", 0.3199, 0.6375, 0.7619], ["O", 0.4129, 0.6483, 0.8373], ["O", 0.6708, 0.8359, 0.9647], ["Zr", 0.8433, 0.4708, 0.9345], ["O", 0.8453, 0.1661, 0.6319], ["O", 0.1563, 0.8472, 0.6329], ["O", 0.1842, 0.344, 0.9632], ["O", 0.3199, 0.1602, 0.6329], ["O", 0.7398, 0.4696, 0.8538], ["O", 0.0053, 0.4935, 0.6326], ["O", 0.682, 0.8409, 0.6336], ["O", 0.4848, 0.0364, 0.7653], ["Zr", 0.1389, 0.1524, 0.9329], ["O", 0.0721, 0.6001, 0.6893], ["La", 0.6623, 0.6713, 0.6709], ["O", 0.6843, 0.5096, 0.9156], ["O", 0.5129, 0.7758, 0.6869], ["La", 0.0766, 0.0242, 0.6574], ["O", 0.1489, 0.2937, 0.6311], ["O", 0.0747, 0.5385, 0.8251], ["O", 0.0706, 0.9208, 0.841], ["La", 0.0019, 0.1845, 0.7197], ["La", 0.7504, 0.0457, 0.9311], ["O", 0.8085, 0.8521, 0.9115], ["Zr", 0.3204, 0.0123, 0.7296], ["O", 0.1712, 0.8475, 0.9642], ["La", 0.4969, 0.8289, 0.8737], ["O", 0.7057, 0.7294, 0.852], ["O", 0.4919, 0.4948, 0.6352], ["O", 0.7313, 0.0356, 0.8727], ["O", 0.0253, 0.2395, 0.8418], ["O", 0.1717, 0.0352, 0.9022], ["La", 0.4117, 0.4434, 0.7421], ["O", 0.4965, 0.9974, 0.6341], ["Zr", 0.6978, 0.6935, 0.9386], ["Zr", 0.6374, 0.7078, 0.809], ["O", 0.5067, 0.5262, 0.9635], ["O", 0.1365, 0.9285, 0.7538], ["O", 0.7902, 0.1483, 0.7627]]}, "structure_after_r2scan": {"lattice_angstrom": [[9.228, 5.328, 0.0], [-9.228, 5.328, 0.0], [0.0, 0.0, 45.884]], "sites_fractional": [["Si", 0.9997, 0.5007, 0.5974], ["Si", 0.1682, 0.8317, 0.5972], ["Si", 0.9979, 0.9995, 0.5872], ["Si", 0.1602, 0.3278, 0.5963], ["Si", 0.3302, 0.6592, 0.5976], ["Si", 0.3314, 0.162, 0.5975], ["Si", 0.4968, 0.4967, 0.5987], ["Si", 0.6642, 0.8276, 0.5981], ["Si", 0.4978, 0.9961, 0.5992], ["Si", 0.6682, 0.3324, 0.6009], ["Si", 0.8316, 0.6668, 0.5995], ["Si", 0.8341, 0.173, 0.5988], ["C", 0.1664, 0.6656, 0.5835], ["C", 0.3337, 0.998, 0.5837], ["C", 0.1671, 0.1649, 0.5821], ["C", 0.3307, 0.4943, 0.5835], ["C", 0.4986, 0.8301, 0.5846], ["C", 0.5, 0.3307, 0.5855], ["C", 0.6651, 0.6634, 0.5842], ["C", 0.8303, 0.0009, 0.5843], ["C", 0.6645, 0.1653, 0.5851], ["C", 0.8314, 0.5001, 0.585], ["C", 0.9989, 0.8315, 0.5836], ["C", 0.9978, 0.3336, 0.583], ["Si", 0.1672, 0.6665, 0.5426], ["Si", 0.3345, 0.9996, 0.5428], ["Si", 0.1678, 0.1672, 0.541], ["Si", 0.333, 0.4994, 0.5427], ["Si", 0.4993, 0.8323, 0.5432], ["Si", 0.501, 0.3328, 0.5435], ["Si", 0.6655, 0.665, 0.5431], ["Si", 0.8318, 0.0005, 0.5418], ["Si", 0.6661, 0.1671, 0.5435], ["Si", 0.8318, 0.4993, 0.5434], ["Si", 0.9998, 0.832, 0.5415], ["Si", 0.9992, 0.334, 0.5425], ["C", 0.1667, 0.5, 0.5288], ["C", 0.3333, 0.8333, 0.5288], ["C", 0.1667, 1.0, 0.5288], ["C", 0.3333, 0.3333, 0.5288], ["C", 0.5, 0.6667, 0.5288], ["C", 0.5, 0.1667, 0.5288], ["C", 0.6667, 0.5, 0.5288], ["C", 0.8333, 0.8333, 0.5288], ["C", 0.6667, 1.0, 0.5288], ["C", 0.8333, 0.3333, 0.5288], ["C", 0.0, 0.6667, 0.5288], ["C", 0.0, 0.1667, 0.5288], ["Si", 0.1667, 0.5, 0.4875], ["Si", 0.3333, 0.8333, 0.4875], ["Si", 0.1667, 1.0, 0.4875], ["Si", 0.3333, 0.3333, 0.4875], ["Si", 0.5, 0.6667, 0.4875], ["Si", 0.5, 0.1667, 0.4875], ["Si", 0.6667, 0.5, 0.4875], ["Si", 0.8333, 0.8333, 0.4875], ["Si", 0.6667, 1.0, 0.4875], ["Si", 0.8333, 0.3333, 0.4875], ["Si", 0.0, 0.6667, 0.4875], ["Si", 0.0, 0.1667, 0.4875], ["C", 0.1667, 0.6667, 0.4738], ["C", 0.3333, 0.0, 0.4738], ["C", 0.1667, 0.1667, 0.4738], ["C", 0.3333, 0.5, 0.4738], ["C", 0.5, 0.8333, 0.4738], ["C", 0.5, 0.3333, 0.4738], ["C", 0.6667, 0.6667, 0.4738], ["C", 0.8333, 0.0, 0.4738], ["C", 0.6667, 0.1667, 0.4738], ["C", 0.8333, 0.5, 0.4738], ["C", 0.0, 0.8333, 0.4738], ["C", 0.0, 0.3333, 0.4738], ["Si", 0.1667, 0.6667, 0.4326], ["Si", 0.3333, 0.0, 0.4326], ["Si", 0.1667, 0.1667, 0.4326], ["Si", 0.3333, 0.5, 0.4326], ["Si", 0.5, 0.8333, 0.4326], ["Si", 0.5, 0.3333, 0.4326], ["Si", 0.6667, 0.6667, 0.4326], ["Si", 0.8333, 0.0, 0.4326], ["Si", 0.6667, 0.1667, 0.4326], ["Si", 0.8333, 0.5, 0.4326], ["Si", 0.0, 0.8333, 0.4326], ["Si", 0.0, 0.3333, 0.4326], ["C", 1.0, 0.5, 0.419], ["C", 0.1667, 0.8333, 0.419], ["C", 0.0, 0.0, 0.419], ["C", 0.1667, 0.3333, 0.419], ["C", 0.3333, 0.6667, 0.419], ["C", 0.3333, 0.1667, 0.419], ["C", 0.5, 0.5, 0.419], ["C", 0.6667, 0.8333, 0.419], ["C", 0.5, 1.0, 0.419], ["C", 0.6667, 0.3333, 0.419], ["C", 0.8333, 0.6667, 0.419], ["C", 0.8333, 0.1667, 0.419], ["Si", 1.0, 0.5, 0.3778], ["Si", 0.1667, 0.8333, 0.3778], ["Si", 0.0, 0.0, 0.3778], ["Si", 0.1667, 0.3333, 0.3778], ["Si", 0.3333, 0.6667, 0.3778], ["Si", 0.3333, 0.1667, 0.3778], ["Si", 0.5, 0.5, 0.3778], ["Si", 0.6667, 0.8333, 0.3778], ["Si", 0.5, 1.0, 0.3778], ["Si", 0.6667, 0.3333, 0.3778], ["Si", 0.8333, 0.6667, 0.3778], ["Si", 0.8333, 0.1667, 0.3778], ["C", 0.1667, 0.6667, 0.364], ["C", 0.3333, 0.0, 0.364], ["C", 0.1667, 0.1667, 0.364], ["C", 0.3333, 0.5, 0.364], ["C", 0.5, 0.8333, 0.364], ["C", 0.5, 0.3333, 0.364], ["C", 0.6667, 0.6667, 0.364], ["C", 0.8333, 0.0, 0.364], ["C", 0.6667, 0.1667, 0.364], ["C", 0.8333, 0.5, 0.364], ["C", 0.0, 0.8333, 0.364], ["C", 0.0, 0.3333, 0.364], ["H", 0.1667, 0.6667, 0.3407], ["H", 0.3333, 0.0, 0.3407], ["H", 0.1667, 0.1667, 0.3407], ["H", 0.3333, 0.5, 0.3407], ["H", 0.5, 0.8333, 0.3407], ["H", 0.5, 0.3333, 0.3407], ["H", 0.6667, 0.6667, 0.3407], ["H", 0.8333, 0.0, 0.3407], ["H", 0.6667, 0.1667, 0.3407], ["H", 0.8333, 0.5, 0.3407], ["H", 0.0, 0.8333, 0.3407], ["H", 0.0, 0.3333, 0.3407], ["Si", 0.0015, 0.5027, 0.9991], ["Si", 0.1711, 0.8386, 0.9985], ["Si", 0.9968, 0.0023, 0.9995], ["Si", 0.1681, 0.3336, 0.9997], ["Si", 0.3313, 0.6663, 0.9991], ["Si", 0.329, 0.1664, 0.0], ["Si", 0.5022, 0.5028, 0.0007], ["Si", 0.6663, 0.8312, 0.0005], ["Si", 0.5054, 0.0009, 0.9999], ["Si", 0.6627, 0.3314, 0.0007], ["Si", 0.8373, 0.6645, 0.0005], ["Si", 0.836, 0.1769, 0.0002], ["C", 0.167, 0.6694, 0.0128], ["C", 0.3372, 0.003, 0.013], ["C", 0.1642, 0.1664, 0.0139], ["C", 0.3341, 0.5013, 0.0133], ["C", 0.4992, 0.8311, 0.0131], ["C", 0.4972, 0.3337, 0.0134], ["C", 0.6703, 0.6671, 0.014], ["C", 0.8309, 0.003, 0.0129], ["C", 0.6672, 0.1684, 0.0144], ["C", 0.8332, 0.4975, 0.0138], ["C", 0.0016, 0.8359, 0.0125], ["C", 0.0048, 0.3385, 0.0135], ["Si", 0.1666, 0.667, 0.0543], ["Si", 0.3341, 0.0005, 0.0544], ["Si", 0.166, 0.1665, 0.0548], ["Si", 0.3331, 0.5001, 0.0547], ["Si", 0.4995, 0.8327, 0.0546], ["Si", 0.4992, 0.3331, 0.0548], ["Si", 0.6674, 0.6667, 0.055], ["Si", 0.8327, 0.0006, 0.0545], ["Si", 0.6666, 0.1668, 0.055], ["Si", 0.8334, 0.4992, 0.0548], ["Si", 0.0004, 0.8339, 0.0543], ["Si", 0.0011, 0.3345, 0.0547], ["C", 0.1667, 0.5, 0.0685], ["C", 0.3333, 0.8333, 0.0685], ["C", 0.1667, 1.0, 0.0685], ["C", 0.3333, 0.3333, 0.0685], ["C", 0.5, 0.6667, 0.0685], ["C", 0.5, 0.1667, 0.0685], ["C", 0.6667, 0.5, 0.0685], ["C", 0.8333, 0.8333, 0.0685], ["C", 0.6667, 1.0, 0.0685], ["C", 0.8333, 0.3333, 0.0685], ["C", 0.0, 0.6667, 0.0685], ["C", 0.0, 0.1667, 0.0685], ["Si", 0.1667, 0.5, 0.1097], ["Si", 0.3333, 0.8333, 0.1097], ["Si", 0.1667, 1.0, 0.1097], ["Si", 0.3333, 0.3333, 0.1097], ["Si", 0.5, 0.6667, 0.1097], ["Si", 0.5, 0.1667, 0.1097], ["Si", 0.6667, 0.5, 0.1097], ["Si", 0.8333, 0.8333, 0.1097], ["Si", 0.6667, 1.0, 0.1097], ["Si", 0.8333, 0.3333, 0.1097], ["Si", 0.0, 0.6667, 0.1097], ["Si", 0.0, 0.1667, 0.1097], ["C", 0.1667, 0.6667, 0.1235], ["C", 0.3333, 0.0, 0.1235], ["C", 0.1667, 0.1667, 0.1235], ["C", 0.3333, 0.5, 0.1235], ["C", 0.5, 0.8333, 0.1235], ["C", 0.5, 0.3333, 0.1235], ["C", 0.6667, 0.6667, 0.1235], ["C", 0.8333, 0.0, 0.1235], ["C", 0.6667, 0.1667, 0.1235], ["C", 0.8333, 0.5, 0.1235], ["C", 0.0, 0.8333, 0.1235], ["C", 0.0, 0.3333, 0.1235], ["Si", 0.1667, 0.6667, 0.1646], ["Si", 0.3333, 0.0, 0.1646], ["Si", 0.1667, 0.1667, 0.1646], ["Si", 0.3333, 0.5, 0.1646], ["Si", 0.5, 0.8333, 0.1646], ["Si", 0.5, 0.3333, 0.1646], ["Si", 0.6667, 0.6667, 0.1646], ["Si", 0.8333, 0.0, 0.1646], ["Si", 0.6667, 0.1667, 0.1646], ["Si", 0.8333, 0.5, 0.1646], ["Si", 0.0, 0.8333, 0.1646], ["Si", 0.0, 0.3333, 0.1646], ["C", 1.0, 0.5, 0.1782], ["C", 0.1667, 0.8333, 0.1782], ["C", 0.0, 0.0, 0.1782], ["C", 0.1667, 0.3333, 0.1782], ["C", 0.3333, 0.6667, 0.1782], ["C", 0.3333, 0.1667, 0.1782], ["C", 0.5, 0.5, 0.1782], ["C", 0.6667, 0.8333, 0.1782], ["C", 0.5, 1.0, 0.1782], ["C", 0.6667, 0.3333, 0.1782], ["C", 0.8333, 0.6667, 0.1782], ["C", 0.8333, 0.1667, 0.1782], ["Si", 1.0, 0.5, 0.2195], ["Si", 0.1667, 0.8333, 0.2195], ["Si", 0.0, 0.0, 0.2195], ["Si", 0.1667, 0.3333, 0.2195], ["Si", 0.3333, 0.6667, 0.2195], ["Si", 0.3333, 0.1667, 0.2195], ["Si", 0.5, 0.5, 0.2195], ["Si", 0.6667, 0.8333, 0.2195], ["Si", 0.5, 1.0, 0.2195], ["Si", 0.6667, 0.3333, 0.2195], ["Si", 0.8333, 0.6667, 0.2195], ["Si", 0.8333, 0.1667, 0.2195], ["C", 0.1667, 0.6667, 0.2332], ["C", 0.3333, 0.0, 0.2332], ["C", 0.1667, 0.1667, 0.2332], ["C", 0.3333, 0.5, 0.2332], ["C", 0.5, 0.8333, 0.2332], ["C", 0.5, 0.3333, 0.2332], ["C", 0.6667, 0.6667, 0.2332], ["C", 0.8333, 0.0, 0.2332], ["C", 0.6667, 0.1667, 0.2332], ["C", 0.8333, 0.5, 0.2332], ["C", 0.0, 0.8333, 0.2332], ["C", 0.0, 0.3333, 0.2332], ["H", 0.1667, 0.6667, 0.2566], ["H", 0.3333, 0.0, 0.2566], ["H", 0.1667, 0.1667, 0.2566], ["H", 0.3333, 0.5, 0.2566], ["H", 0.5, 0.8333, 0.2566], ["H", 0.5, 0.3333, 0.2566], ["H", 0.6667, 0.6667, 0.2566], ["H", 0.8333, 0.0, 0.2566], ["H", 0.6667, 0.1667, 0.2566], ["H", 0.8333, 0.5, 0.2566], ["H", 0.0, 0.8333, 0.2566], ["H", 0.0, 0.3333, 0.2566], ["La", 0.2794, 0.6613, 0.8104], ["O", 0.8436, 0.6897, 0.6348], ["O", 0.9528, 0.5166, 0.9002], ["Zr", 0.5924, 0.4908, 0.8769], ["O", 0.0725, 0.1623, 0.7708], ["O", 0.6442, 0.6407, 0.7371], ["Zr", 0.5937, 0.9976, 0.7965], ["La", 0.2763, 0.4303, 0.6669], ["O", 0.5295, 0.6116, 0.9074], ["La", 0.4574, 0.2112, 0.6725], ["O", 0.7123, 0.2237, 0.9127], ["O", 0.6644, 0.3871, 0.7643], ["O", 0.322, 0.6525, 0.963], ["O", 0.651, 0.3241, 0.965], ["O", 0.233, 0.9546, 0.689], ["O", 0.8446, 0.7113, 0.7942], ["O", 0.7751, 0.4456, 0.6972], ["O", 0.9989, 0.1611, 0.9062], ["O", 0.861, 0.9246, 0.6892], ["O", 0.206, 0.3902, 0.7208], ["La", 0.289, 0.9795, 0.8597], ["O", 0.9818, 0.4613, 0.7553], ["O", 0.6778, 0.3334, 0.6373], ["O", 0.9973, 0.5083, 0.9629], ["O", 0.3192, 0.0898, 0.8124], ["La", 0.0885, 0.9791, 0.7935], ["Zr", 0.8836, 0.3938, 0.6676], ["La", 0.8411, 0.6073, 0.7473], ["O", 0.6107, 0.8182, 0.7924], ["La", 0.4571, 0.1163, 0.9327], ["O", 0.8521, 0.2249, 0.6952], ["Zr", 0.3409, 0.4977, 0.9374], ["O", 0.5244, 0.0031, 0.9644], ["O", 0.4146, 0.1803, 0.7304], ["La", 0.9586, 0.2764, 0.793], ["O", 0.4201, 0.3267, 0.8592], ["La", 0.2153, 0.3656, 0.8682], ["O", 0.304, 0.3233, 0.9133], ["La", 0.8139, 0.2395, 0.866], ["O", 0.5054, 0.4789, 0.7964], ["O", 0.5244, 0.0259, 0.7015], ["La", 0.9611, 0.62, 0.8508], ["O", 0.3205, 0.6415, 0.6327], ["La", 0.1722, 0.7064, 0.9259], ["O", 0.4723, 0.4195, 0.6917], ["La", 0.9173, 0.96, 0.8711], ["La", 0.679, 0.2219, 0.7325], ["O", 0.9911, 0.0154, 0.9639], ["O", 0.8429, 0.2054, 0.965], ["O", 0.2892, 0.7601, 0.7213], ["O", 0.3983, 0.9152, 0.9031], ["La", 0.2938, 0.783, 0.667], ["La", 0.5428, 0.2953, 0.8122], ["O", 0.2593, 0.558, 0.9042], ["La", 0.6867, 0.9976, 0.6668], ["O", 0.4544, 0.8986, 0.8304], ["O", 0.1623, 0.1737, 0.6844], ["La", 0.5308, 0.7931, 0.7351], ["Zr", 0.1589, 0.542, 0.7308], ["O", 0.8363, 0.6478, 0.9646], ["O", 0.3135, 0.1632, 0.9641], ["O", 0.7127, 0.1894, 0.8178], ["O", 0.2026, 0.7369, 0.8596], ["O", 0.3256, 0.6016, 0.7622], ["O", 0.3777, 0.5814, 0.8425], ["O", 0.6686, 0.8179, 0.9644], ["Zr", 0.8195, 0.4123, 0.9352], ["O", 0.8348, 0.1823, 0.6344], ["O", 0.1613, 0.8346, 0.6324], ["O", 0.1803, 0.3336, 0.9635], ["O", 0.3097, 0.1497, 0.6327], ["O", 0.7092, 0.4166, 0.8538], ["O", 0.0002, 0.5015, 0.6326], ["O", 0.6781, 0.8316, 0.6332], ["O", 0.4603, 0.9734, 0.7645], ["Zr", 0.1405, 0.1374, 0.9331], ["O", 0.09, 0.5316, 0.6877], ["La", 0.667, 0.6457, 0.6708], ["O", 0.6916, 0.4914, 0.915], ["O", 0.5048, 0.7321, 0.6875], ["La", 0.0663, 0.9728, 0.657], ["O", 0.1411, 0.2952, 0.6307], ["O", 0.0412, 0.4789, 0.826], ["O", 0.049, 0.8782, 0.8429], ["La", 0.0031, 0.1364, 0.7195], ["La", 0.7582, 0.0264, 0.9332], ["O", 0.8191, 0.8392, 0.9136], ["Zr", 0.3049, 0.9599, 0.7303], ["O", 0.1841, 0.8481, 0.9632], ["La", 0.4746, 0.7788, 0.8761], ["O", 0.6957, 0.6802, 0.8521], ["O", 0.4937, 0.4958, 0.6343], ["O", 0.7137, 0.9969, 0.8767], ["O", 0.9966, 0.1854, 0.8418], ["O", 0.1798, 0.0215, 0.9037], ["La", 0.4317, 0.4074, 0.7421], ["O", 0.4912, 0.9881, 0.6351], ["Zr", 0.7, 0.6718, 0.9382], ["Zr", 0.6528, 0.6701, 0.8082], ["O", 0.51, 0.5179, 0.9645], ["O", 0.1142, 0.8718, 0.752], ["O", 0.7622, 0.0976, 0.7635]]}, "definitions": "The barrier for holes is the channel's valence edge less the insulator's, and that for electrons is the insulator's conduction edge less the channel's. By our own rule, the glass's valence edge passes over one filled level for every 20 anions, which in oxides usually puts it 0.2 to 0.7 eV under the highest, and with nitrogen can put it further. Its conduction edge passes over up to as many empty levels that are spread over fewer than ten atoms.", "notes_on_the_results": {"caveats": ["Half or more of this design's stacks partly crystallised, so its mean barriers aren't those of a wholly amorphous insulator."]}, "run_times": ["r²SCAN and HSE06 on the channel's crystal (8 atoms): 8 s on 16 vCPUs (Intel Xeon).", "melt, quench and vibrations of the glass with PET-MAD, 6 runs (98 atoms): 1,840 to 1,894 s each on 4 vCPUs (AMD EPYC).", "r²SCAN relaxation of the glass in the DFT code, 6 runs (98 atoms): 285 to 915 s each on 16 vCPUs (AMD EPYC, Intel Xeon).", "levels of the glass in the DFT code, once with HSE06 and twice with dielectric-dependent PBE0, 6 runs (98 atoms): 290 to 583 s each on 16 vCPUs (AMD EPYC).", "melt and quench of the insulator on the channel with PET-MAD, 10 runs (270 atoms): 706 to 1,372 s each on 16 vCPUs (AMD EPYC, Intel Xeon).", "r²SCAN relaxation of the stack in the DFT code, 10 runs (366 atoms): 257 to 674 s each on 16 vCPUs (Intel Xeon)."]}